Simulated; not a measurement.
{"formula": "BaSr2In6O12", "space_group": "P-6", "property": "elastic stiffness", "method": {"name": "r²SCAN, from the stresses under strains of about 1% with the atoms relaxed, at 0 K", "program": "dft", "known_error": "In our tests of r²SCAN on semiconductors and insulators without moments, the bulk modulus was typically 6% from the measured one (167 crystals), and the shear modulus 4%, mostly too high (57)."}, "notes": ["The constants are the independent ones, in Voigt's notation, with x along a and y in the plane of a and b.", "The first three moduli are a polycrystal's, as Hill's means of Reuss's and Voigt's bounds, and they give the sound speeds and the Debye temperature. The hydrostatic bulk modulus is a single crystal's, in the limit of zero pressure. The minimum conductivity is Cahill's estimate of what vibrations alone would carry in the same solid fully disordered, at high temperature, and isn't the crystal's.", "An elastically stable crystal can still have unstable vibrations.", "The remaining notes are on the crystal's structure and ground state.", "The gap in r²SCAN is typically 20 to 30% too narrow, by our tests."], "structure": {"cell": {"a": 9.996, "c": 3.313}, "sites": [["Ba", "1a", 0, 0, 0], ["Sr", "1c", "1/3", "2/3", 0], ["Sr", "1f", "2/3", "1/3", 0.5], ["In", "3j", 0.0016, 0.3506, 0], ["In", "3k", 0.3494, 0.3487, 0.5], ["O", "3j", 0.115, 0.8035, 0], ["O", "3j", 0.5223, 0.3969, 0], ["O", "3k", 0.1215, 0.52, 0.5], ["O", "3k", 0.2873, 0.104, 0.5]], "relaxed_in": "r²SCAN", "starting_structure": "a calculated one from the Materials Project"}, "values": {"bulk_modulus_GPa": 143, "shear_modulus_GPa": 64.5, "young_modulus_GPa": 168, "poisson_ratio": 0.3, "elastically_stable": true, "elastic_constants_GPa": {"C11": 214, "C12": 99.0, "C13": 96.3, "C33": 282, "C44": 64.0}, "density_g_per_cm3": 6.91, "hydrostatic_bulk_modulus_GPa": 142, "bulk_modulus_bounds_GPa": [142, 144], "shear_modulus_bounds_GPa": [64.0, 65.1], "universal_anisotropy_index": 0.1, "bulk_over_shear_modulus": 2.21, "young_moduli_along_x_y_z_GPa": [158, 158, 223], "linear_compressibilities_along_x_y_z_per_TPa": [2.66, 2.66, 1.73], "longitudinal_sound_speed_km_per_s": 5.75, "transverse_sound_speed_km_per_s": 3.06, "mean_sound_speed_km_per_s": 3.41, "debye_temperature_K": 425, "minimum_lattice_thermal_conductivity_W_per_m_K": 1.2}, "ground_state": {"method": "r²SCAN", "program": "dft", "energy_above_hull_meV_per_atom": 18, "magnetic_order": "none"}, "notes_on_the_results": {"notes": ["The remaining notes are on the crystal's structure and ground state.", "The crystal's relaxation began in space group P3 with 21 atoms in the primitive cell, and ended within 0.03 Å of the higher symmetry of space group P-6."]}, "run_times": {"this_property": ["r²SCAN relaxation in a fixed cell for the elastic constants, 2 runs (21 atoms, 81 k-points, 4 steps): 25 to 27 s each on 16 vCPUs (AMD EPYC).", "r²SCAN relaxation in a fixed cell for the elastic constants, 2 runs (21 atoms, 81 k-points): 29 s (1 step) and 77 s (4 steps) on 4 vCPUs.", "r²SCAN relaxation in a fixed cell for the elastic constants (21 atoms, 81 k-points, 4 steps): 4 s on one H100 GPU.", "Together these used 21 vCPU-minutes and 4 s of an H100."]}}